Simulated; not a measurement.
{"formula": "C20H10F8O4", "space_group": "P-1", "property": "orbital make-up of the electronic states", "method": {"name": "r²SCAN+rVV10, with Löwdin's projections of the states", "program": "our DFT code", "known_error": "In our tests on 61 crystals, our DFT code and VASP agreed within 0.05 eV on a centre and 1 point on a share nine times in ten, but another choice of orbitals often changes a share by 10 to 60% of itself, and typically moves a centre by 0.1 eV, or by 0.3 for an early metal's d and 0.7 for a metal's p."}, "notes": ["Our DFT code projects the states on free atoms' orbitals, made orthogonal by Löwdin's method, and our own script averages over energy, so counts and shares are approximate.", "A shell's centre is the mean energy of the middle 80% of its filled states, over all its element's atoms, and its marks are the means around their 10% and 90% points. Its count includes its share of the bonds, so a formally empty shell has one too.", "What a shell has below the lowest energy that is counted, as in the 2s bands of N, O and F, is left out, so its count can be short.", "Energies are from the valence-band top, and states are counted down to −12 eV. A shell may have gaps between its marks, so its centre is a mean and needn't be a level. Weight in a distant band can pull a mark far out, and the centre too.", "The shares of the highest filled and the lowest empty state are means over any states that are degenerate with them. Those within 0.3 eV can differ, since a flatter band nearby can outweigh that state.", "The rest of the states lies in shells that aren't named, such as most elements' outer s, or in no orbital, as between the atoms.", "The remaining notes are on the crystal's structure and ground state.", "In a crystal of molecules, the gap in r²SCAN+rVV10 was typically 35 to 45% narrower than by G₀W₀ in our tests."], "caution": "The crystal's structure or ground state is in some doubt; see the notes after the results.", "structure": {"cell": {"a": 4.45, "b": 5.555, "c": 17.761, "alpha": 93.5, "beta": 95.01, "gamma": 102.27}, "sites": [["C", "2i", 0.0621, 0.1125, 0.4837], ["C", "2i", 0.2707, 0.1261, 0.4327], ["C", "2i", 0.303, 0.5344, 0.1128], ["C", "2i", 0.2879, 0.4526, 0.6892], ["C", "2i", 0.3092, 0.7125, 0.8106], ["C", "2i", 0.3893, 0.3608, 0.4014], ["C", "2i", 0.3872, 0.3383, 0.0748], ["C", "2i", 0.4078, 0.6044, 0.1885], ["C", "2i", 0.3966, 0.5179, 0.7715], ["C", "2i", 0.4159, 0.7831, 0.8859], ["H", "2i", 0.0164, 0.7228, 0.4983], ["H", "2i", 0.0371, 0.4177, 0.6792], ["H", "2i", 0.3023, 0.2821, 0.0161], ["H", "2i", 0.3558, 0.9661, 0.414], ["H", "2i", 0.3668, 0.2921, 0.6673], ["O", "2i", 0.3143, 0.5549, 0.4169], ["O", "2i", 0.4047, 0.6642, 0.6483], ["F", "2i", 0.1166, 0.6606, 0.0767], ["F", "2i", 0.1188, 0.8352, 0.7747], ["F", "2i", 0.3123, 0.7919, 0.223], ["F", "2i", 0.3208, 0.9702, 0.9207]], "relaxed_in": "r²SCAN+rVV10", "starting_structure": "a measured one from the Crystallography Open Database"}, "values": {"filled_shells": {"C 2p": {"electrons_per_atom": 2.5, "centre_eV": -5.33, "lower_mark_eV": -9.7, "upper_mark_eV": -0.8}, "H 1s": {"electrons_per_atom": 0.7, "centre_eV": -5.62, "lower_mark_eV": -9.2, "upper_mark_eV": -2.8}, "O 2p": {"electrons_per_atom": 4.4, "centre_eV": -3.72, "lower_mark_eV": -7.7, "upper_mark_eV": -1.0}, "F 2p": {"electrons_per_atom": 5.2, "centre_eV": -6.06, "lower_mark_eV": -9.3, "upper_mark_eV": -3.3}}, "shares_within_0.3_eV_of_the_valence_band_top_percent": {"C 2p": 77, "F 2p": 16, "O 2p": 6, "the rest": 1}, "shares_within_0.3_eV_of_the_conduction_band_bottom_percent": {"C 2p": 77, "O 2p": 20, "H 1s": 1, "the rest": 3}, "shares_of_the_highest_filled_state_percent": {"C 2p": 74, "F 2p": 24, "the rest": 2}, "shares_of_the_lowest_empty_state_percent": {"C 2p": 76, "O 2p": 21, "H 1s": 1, "the rest": 2}}, "ground_state": {"method": "r²SCAN+rVV10", "program": "our DFT code", "energy_above_hull_meV_per_atom": 333, "magnetic_order": "none"}, "notes_on_the_results": {"notes": ["The remaining notes are on the crystal's structure and ground state.", "Its volume ends 10% smaller and its cell's a ends 13% shorter than in the measured structure from which it began. The calculation leaves out thermal and zero-point expansion."]}, "run_times": {"this_property": ["Our DFT code, r²SCAN+rVV10 single point with density of states (42 atoms, 90 k-points, 520-point k-mesh for the density of states): 1.8 min on 16 vCPUs (AMD EPYC)."]}}